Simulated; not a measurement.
{"formula": "Ag(BF4)2", "space_group": "C2/m", "property": "refractive index and optical absorption", "method": {"name": "r²SCAN+rVV10 by independent particles, moved to HSE06's gap, without excitons, local fields, phonons or spin–orbit coupling", "program": "dft", "known_error": "We have no test on magnets, and in our tests on 54 other crystals with direct gaps over 1.2 eV, it missed the refractive index measured below the gap by 3% on average."}, "notes": ["The onsets share the error of HSE06's gap. We have no test on such magnets, and in our tests on 44 magnetic insulators of 3d metals HSE06 missed the measured gap by 0.7 eV on average.", "Coordinates of k are in the reciprocal axes of the conventional cell.", "The remaining notes are on the crystal's structure and ground state.", "Without a U, the gap in r²SCAN+rVV10 of a compound with moments on an open d shell can be several times too narrow.", "r²SCAN+rVV10 can choose the wrong magnetic order, or give one to a crystal that really has none."], "caution": "Some of these results are doubtful; see the notes after them.", "values": {"refractive_index_at_long_wavelengths": 1.54, "electronic_permittivity": 2.39, "refractive_index_at_589_nm": 1.59, "refractive_index_at_589_nm_by_polarisation": {"at 45° from c": 1.46, "along b": 1.48, "at 43° from a": 1.81}, "birefringence_at_long_wavelengths": 0.268, "birefringence_at_589_nm": 0.346, "abbe_number": 14, "onset_of_direct_absorption_at_1_per_μm_eV": 3.58, "onset_above_band_gap_eV": 0.6, "onset_of_direct_absorption_at_10_per_μm_eV": 3.74, "direct_absorption_at_589_nm_per_μm": 0, "efficiency_of_an_ideal_solar_cell_0.5_μm_thick_by_direct_absorption_percent": 1.8}, "structure": {"cell": {"a": 8.706, "b": 5.93, "c": 4.756, "beta": 92.8}, "sites": [["Ag", "2a", 0, 0, 0], ["B", "4i", 0.3182, 0, 0.671], ["F", "4i", 0.1465, 0, 0.67], ["F", "4i", 0.3519, 0, 0.3964], ["F", "8j", 0.1334, 0.3076, 0.1838]], "relaxed_in": "r²SCAN+rVV10", "starting_structure": "a calculated one from the Alexandria database"}, "ground_state": {"method": "r²SCAN+rVV10", "program": "dft", "energy_above_hull_meV_per_atom": 11, "magnetic_order": "ferromagnetic", "kind_of_order_is_decided_in_this_method": false}, "notes_on_the_results": {"notes": ["Every transition is moved up by 1.94 eV, which makes the least direct gap 3.05 eV, as in HSE06. The band gap in HSE06 is 2.99 eV, and without phonons nothing is absorbed between the two.", "The transition across r²SCAN+rVV10's least direct gap, at the zone-boundary point k = (1, 0, 0), is forbidden or nearly so: its Kane energy 2|p|²/m is under 0.01 eV. No transition at that point up to 3.0 eV higher has a mean Kane energy of 1 eV.", "Direct absorption that is under 1 per μm, but can still matter in a thick piece, begins at the least direct gap of 3.05 eV.", "Some polarisation reaches 1 per μm at 3.08 eV, but from 3.13 to 3.37 eV none does, and only at 3.70 eV do they all. The first polarisation lies along b and the last at 44° from c, 90° apart. In between, the strongest absorption falls back to 0.52 per μm, at 3.18 eV.", "Up to 10 eV, the mean ε₂, smoothed, has peaks of 2.8 at 3.9 eV, 0.91 at 5.2 eV and 0.44 at 8.3 eV.", "Sunlight (AM1.5G) offers 1.9 mA/cm² above the band gap of 2.99 eV, of which a film 500 nm thick on a mirror, with no reflection at its front, absorbs 0.7 by direct transitions. With only the radiative loss of a perfect absorber with that gap, a film's efficiency would be 1.8%. That is as uncertain as the absorption near the edge.", "The shift exceeds the gap that it corrects, so the strength of the absorption near the edge is uncertain. Where that absorption is strong, the index is uncertain too, even at long wavelengths. In a magnet one shift for all transitions is crude, and those within an ion's own shell, which colour many such crystals, are missing. Local fields would lower the index and the absorption most for light polarised perpendicular to its layers. In our tests on four layered semiconductors, that index less the one within the layers was 0.2 to 0.6 too high, so a large birefringence may be half the real one, and a small one many times too small or of the wrong sign.", "A weaker band lies below the main absorption, and the onset at 1 per μm may be either's.", "The remaining notes are on the crystal's structure and ground state.", "The crystal's relaxation moved far from the starting structure.", "The magnetic order is undecided, since the lowest states are too close to rank with confidence.", "The gap depends on the order: in r²SCAN+rVV10 and on the same k-points, another state, with opposed spins and no net moment, has a gap that is 0.16 eV wider."]}, "run_times": {"this_property": ["HSE06 single point with band energies (11 atoms, 50 k-points, bands at 5 k-points, spin-polarised): 23 s on 16 vCPUs (AMD EPYC).", "r²SCAN+rVV10 single point with independent-particle optics, 2 runs (11 atoms, 384 k-points, spin-polarised): 27 s (1 k-point for the optics, 15 empty bands) and 1.9 min (30 empty bands) on 16 vCPUs (AMD EPYC).", "Together these used 43 vCPU-minutes."]}}